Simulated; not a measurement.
{"material": "amorphous SiO₂/largely crystalline HfO₂ with an oxide layer of 75% Ge and 25% Th", "family": "dipole layers between amorphous silica and largely crystalline hafnia", "design": {"dopant": "Ge", "codopant": "Th", "share": 25}, "added_cations_1e14_per_cm2": {"Ge": 5.44, "Th": 1.81}, "method": "Learned potentials made this structure. NEP89 quenched the two films, and PET-MAD relaxed them, and then, with every mass set to 25 u, melted the middle of the stack at 5000 K, held it at 3200 K for 4.5 ps, cooled it to 1400 K in 9 ps and then to 100 K, and relaxed it. r²SCAN at 500 eV (PAW, Γ point, dipole correction) then relaxed it for up to 12 steps, towards 0.12 eV/Å. Atoms tagged 0 stayed where the potentials put them, and those tagged 2 moved as one body. The undoped stacks' and crystalline oxides' values were calculated beforehand in the DFT code, with the same PAW files. A threshold shift is the vacuum step of a blank, which is the same stack with a layer of HfO₂, less this stack's.", "check_against_measurements": "This method missed its check: for six elements, differences between mean shifts were 0.32 V off, where 0.25 was allowed and predicting no change gives 0.44. That supports a large change's direction, and not its size. The other quantities are unchecked. No measured shift was compared for Ge. No measured shift was compared for Th.", "limits": "There is no silicon channel, gate metal or fixed charge, and the layer was put at the interface by hand. The potentials have no explicit long-range electrostatics. PET-MAD's energies favour large dipoles more than r²SCAN's do, so it probably exaggerates differences between layers. The slab's free faces can set its gap. The melt's height is fixed by an assumed volume for each oxide, which the added thickness mostly repeats.", "note": "This is one small glass. Its step scatters from glass to glass by 0.6 to 1.2 V, depending on the layer, so only the mean of many is a prediction. A state's shares are as the DFT code divides it among the atoms, and another division would give other shares.", "zero_of_the_shifts": "The blank only adds HfO₂ to HfO₂, which should shift nothing, yet its vacuum step lies 0.26 ± 0.05 V from that of the stack with no layer, for an unknown cause. So the zero of these shifts is unsure by about that much, and those from the blank were mostly more negative than the measured ones. This layer's mean shift is negative from the blank and positive from the stack with no layer, so the calculation doesn't show which way it moves a threshold.", "threshold_shift_of_all_cells_V": {"mean": -0.106, "standard_error": 0.07, "cells": 124, "mean_from_the_stack_with_no_layer": 0.166}, "r2SCAN": {"vacuum_step_hafnia_less_silica_eV": -0.532, "slab_gap_eV": 3.64, "highest_filled_state_shares": {"O": 0.95, "Si": 0.0, "Hf": 0.05, "Th": 0.0, "Ge": 0.0}, "lowest_empty_state_shares": {"O": 0.53, "Si": 0.01, "Hf": 0.15, "Th": 0.1, "Ge": 0.2}, "threshold_shift_V": -0.734, "largest_force_left_eV_per_angstrom": 0.119, "dopants": {"Ge": {"effective_coordination_number": 4.26, "oxygen_bond_angstrom": 1.778, "share_of_its_oxygens_on_Si": 0.13, "share_of_its_oxygens_on_Hf": 0.7}, "Th": {"effective_coordination_number": 5.46, "oxygen_bond_angstrom": 2.335, "share_of_its_oxygens_on_Si": 0.33, "share_of_its_oxygens_on_Hf": 0.42}}, "Si_O_Si_bridges": 43, "oxygens_on_one_Si": 10, "O_O_bonds": 0}, "structure_from_the_learned_potentials": {"cell_angstrom": [10.5, 10.5, 29.0], "elements": "O O Si O O O O O O Si Si O Si Si Si O O O Si O O O Si O O O Si Si O O Si O O O Si O Si O O Si O O O O O Si O Si O Si Si O O Si Si Si O O O O O Si O O O O Si Si O O O O Hf O O Hf Hf O O Hf O O O Hf O O O O O O O O O Hf O O O Hf Hf O O Hf O Hf O O Hf O Hf O Hf O O O Hf O Hf Hf O O O O O Hf Hf O Hf Hf Hf Hf O O O O O O Hf O O O O Hf O O O Th Ge Ge Ge O Ge Ge O Ge O O Th O O O O O O O O O O O", "tags": "011110111000001011111011111000010110111000100010011000110110111011010101211221211111222112112222112221111222212121111222221121121111112211222222111111111111111111111111", "positions_angstrom": [[4.499, 5.243, 7.924], [1.878, 2.744, 9.742], [6.177, 6.135, 11.653], [5.221, 9.677, 13.452], [3.364, 8.342, 12.086], [5.368, 9.921, 7.754], [5.928, 4.819, 12.6], [8.741, 0.366, 9.847], [10.038, 5.9, 10.423], [0.792, 3.009, 8.575], [7.914, 2.068, 6.3], [8.447, 5.785, 8.434], [2.76, 0.124, 5.56], [0.438, 2.083, 5.79], [8.655, 6.522, 9.885], [2.792, 8.955, 5.146], [5.774, 7.389, 12.563], [8.5, 8.172, 9.769], [0.053, 5.592, 11.957], [7.732, 6.233, 11.219], [1.305, 2.288, 14.315], [0.823, 3.657, 5.405], [4.518, 8.174, 13.255], [6.056, 1.149, 9.724], [6.849, 9.708, 11.383], [8.167, 0.997, 15.714], [0.201, 0.024, 12.176], [3.788, 9.513, 7.948], [1.086, 4.467, 7.856], [6.609, 2.054, 5.295], [2.963, 7.455, 5.977], [5.43, 6.186, 10.219], [4.731, 3.863, 5.67], [7.905, 2.708, 10.855], [4.729, 4.921, 9.5], [4.02, 1.155, 5.141], [2.392, 3.744, 10.922], [9.405, 9.474, 11.902], [4.165, 0.186, 11.388], [8.201, 5.135, 6.977], [9.337, 1.757, 5.547], [6.716, 5.608, 6.408], [10.202, 1.484, 11.642], [8.079, 3.522, 7.004], [2.84, 0.066, 7.179], [6.01, 0.874, 8.17], [5.576, 3.617, 10.029], [5.057, 2.26, 5.828], [9.622, 5.495, 6.206], [9.196, 1.847, 10.409], [6.332, 2.381, 10.757], [3.342, 8.028, 7.454], [1.396, 0.926, 5.1], [5.08, 5.308, 6.395], [3.039, 9.58, 11.065], [7.304, 10.17, 16.228], [7.493, 1.018, 7.491], [1.516, 10.076, 11.351], [3.293, 4.816, 10.157], [1.676, 6.366, 5.994], [2.616, 4.699, 14.285], [5.6, 0.053, 12.114], [9.875, 2.82, 9.33], [4.261, 6.503, 5.597], [3.281, 9.374, 9.488], [10.393, 8.965, 15.777], [0.707, 5.04, 6.344], [8.307, 9.529, 10.658], [0.707, 1.94, 7.372], [1.325, 4.648, 11.675], [5.08, 1.998, 7.441], [6.016, 1.637, 12.192], [9.064, 4.722, 22.361], [5.629, 7.572, 20.154], [7.626, 10.044, 17.836], [3.813, 2.136, 23.467], [7.313, 2.137, 23.469], [5.379, 10.288, 20.256], [5.562, 6.085, 23.842], [3.474, 5.846, 15.825], [2.103, 10.276, 20.129], [10.28, 7.212, 17.976], [5.694, 10.33, 16.268], [0.725, 0.45, 15.686], [0.309, 8.859, 22.085], [9.066, 3.28, 23.891], [3.812, 8.858, 22.082], [7.427, 3.405, 14.507], [7.649, 6.206, 14.382], [3.817, 6.137, 21.883], [1.886, 4.631, 16.645], [6.041, 2.485, 16.924], [7.307, 8.857, 22.084], [9.057, 9.971, 22.368], [7.311, 6.138, 21.883], [9.058, 0.837, 23.841], [2.166, 5.149, 20.216], [7.297, 6.296, 19.823], [5.56, 9.975, 22.371], [7.317, 3.608, 22.075], [2.062, 3.278, 23.885], [0.216, 0.923, 19.741], [4.104, 8.102, 18.297], [5.351, 3.922, 18.344], [9.059, 4.896, 20.19], [0.313, 6.139, 21.882], [5.565, 4.725, 22.36], [5.561, 0.84, 23.848], [0.31, 7.382, 23.471], [7.334, 7.702, 18.357], [3.811, 7.383, 23.471], [7.348, 4.604, 18.448], [9.057, 8.526, 23.896], [9.279, 2.185, 19.233], [0.415, 6.136, 19.769], [0.386, 10.057, 18.098], [9.095, 8.786, 18.701], [0.311, 2.135, 23.465], [2.06, 6.083, 23.838], [3.815, 3.607, 22.073], [2.061, 0.836, 23.838], [0.309, 0.888, 21.882], [4.102, 5.497, 17.912], [5.764, 9.086, 18.769], [7.307, 7.382, 23.472], [5.192, 2.565, 19.703], [3.8, 1.262, 19.879], [2.06, 9.97, 22.366], [4.232, 1.185, 16.389], [3.824, 6.503, 19.733], [2.242, 7.534, 16.691], [9.268, 10.064, 20.212], [1.847, 2.279, 19.38], [8.871, 3.499, 16.767], [3.819, 0.888, 21.884], [2.061, 8.526, 23.894], [2.388, 9.183, 18.314], [9.131, 7.383, 20.136], [7.308, 0.888, 21.885], [0.313, 3.608, 22.071], [5.558, 8.529, 23.9], [2.065, 4.722, 22.36], [9.061, 6.085, 23.84], [5.564, 3.282, 23.886], [2.519, 10.472, 16.168], [9.019, 7.833, 13.912], [9.013, 3.799, 18.666], [7.534, 2.605, 16.046], [6.515, 4.909, 14.278], [7.733, 8.973, 15.278], [0.546, 7.473, 16.428], [1.734, 3.289, 17.855], [3.136, 2.873, 12.075], [2.861, 3.006, 13.798], [9.798, 4.679, 13.094], [4.056, 2.1, 14.657], [0.075, 4.091, 15.061], [3.946, 0.108, 18.232], [10.378, 6.34, 15.316], [5.262, 4.978, 15.504], [5.46, 5.094, 20.123], [0.153, 7.048, 12.639], [0.228, 4.416, 18.451], [0.728, 2.169, 16.834], [1.937, 7.597, 19.547], [3.992, 7.378, 14.546], [0.334, 10.427, 13.765], [3.542, 2.764, 17.57]]}, "structure_after_r2SCAN": {"cell_angstrom": [10.5, 10.5, 29.0], "elements": "O O Si O O O O O O Si Si O Si Si Si O O O Si O O O Si O O O Si Si O O Si O O O Si O Si O O Si O O O O O Si O Si O Si Si O O Si Si Si O O O O O Si O O O O Si Si O O O O Hf O O Hf Hf O O Hf O O O Hf O O O O O O O O O Hf O O O Hf Hf O O Hf O Hf O O Hf O Hf O Hf O O O Hf O Hf Hf O O O O O Hf Hf O Hf Hf Hf Hf O O O O O O Hf O O O O Hf O O O Th Ge Ge Ge O Ge Ge O Ge O O Th O O O O O O O O O O O", "tags": "011110111000001011111011111000010110111000100010011000110110111011010101211221211111222112112222112221111222212121111222221121121111112211222222111111111111111111111111", "positions_angstrom": [[4.499, 5.243, 7.924], [1.929, 2.75, 9.692], [6.278, 6.212, 11.596], [5.316, 9.755, 13.411], [3.403, 8.45, 12.093], [5.368, 9.921, 7.754], [6.071, 4.951, 12.615], [8.82, 0.446, 9.824], [10.168, 6.061, 10.327], [0.792, 3.009, 8.575], [7.914, 2.068, 6.3], [8.447, 5.785, 8.434], [2.76, 0.124, 5.56], [0.438, 2.083, 5.79], [8.734, 6.6, 9.827], [2.792, 8.955, 5.146], [5.847, 7.523, 12.383], [8.563, 8.254, 9.723], [0.236, 5.785, 11.847], [7.83, 6.29, 11.151], [1.572, 2.384, 14.177], [0.823, 3.657, 5.405], [4.635, 8.263, 13.168], [6.094, 1.189, 9.71], [6.945, 9.804, 11.344], [8.539, 1.225, 15.59], [0.275, 0.136, 12.164], [3.788, 9.513, 7.948], [1.086, 4.467, 7.856], [6.609, 2.054, 5.295], [2.963, 7.455, 5.977], [5.502, 6.198, 10.177], [4.731, 3.863, 5.67], [7.914, 2.788, 10.815], [4.732, 4.961, 9.499], [4.02, 1.155, 5.141], [2.437, 3.769, 10.858], [9.512, 9.55, 11.862], [4.25, 0.246, 11.339], [8.201, 5.135, 6.977], [9.337, 1.757, 5.547], [6.716, 5.608, 6.408], [10.209, 1.586, 11.661], [8.079, 3.522, 7.004], [2.84, 0.066, 7.179], [6.01, 0.874, 8.17], [5.542, 3.64, 10.028], [5.057, 2.26, 5.828], [9.622, 5.495, 6.206], [9.213, 1.927, 10.416], [6.345, 2.433, 10.736], [3.342, 8.028, 7.454], [1.396, 0.926, 5.1], [5.08, 5.308, 6.395], [3.088, 9.668, 11.056], [7.664, 10.381, 16.052], [7.493, 1.018, 7.491], [1.586, 10.233, 11.312], [3.273, 4.919, 10.129], [1.676, 6.366, 5.994], [2.958, 4.772, 14.132], [5.684, 0.122, 12.078], [9.889, 2.901, 9.339], [4.261, 6.503, 5.597], [3.297, 9.397, 9.485], [10.72, 9.031, 15.697], [0.707, 5.04, 6.344], [8.394, 9.605, 10.633], [0.707, 1.94, 7.372], [1.306, 4.571, 11.654], [5.08, 1.998, 7.441], [6.078, 1.705, 12.177], [9.404, 4.961, 22.219], [5.978, 7.808, 20.008], [7.986, 10.231, 17.657], [4.152, 2.375, 23.325], [7.652, 2.376, 23.327], [5.715, 10.512, 20.106], [5.901, 6.324, 23.7], [3.741, 5.933, 15.73], [2.435, 10.478, 19.969], [10.601, 7.346, 17.867], [6.056, 10.547, 16.086], [0.983, 0.55, 15.656], [0.648, 9.098, 21.943], [9.405, 3.519, 23.749], [4.152, 9.097, 21.94], [7.757, 3.629, 14.428], [7.755, 6.478, 14.364], [4.156, 6.376, 21.741], [2.103, 4.808, 16.46], [6.379, 2.648, 16.823], [7.646, 9.096, 21.942], [9.397, 10.21, 22.226], [7.65, 6.377, 21.741], [9.398, 1.076, 23.699], [2.509, 5.377, 20.095], [7.633, 6.514, 19.675], [5.9, 10.214, 22.229], [7.657, 3.847, 21.933], [2.401, 3.517, 23.742], [0.556, 1.132, 19.596], [4.448, 8.314, 18.158], [5.663, 4.16, 18.156], [9.393, 5.124, 20.054], [0.653, 6.378, 21.74], [5.905, 4.964, 22.218], [5.901, 1.079, 23.706], [0.649, 7.62, 23.329], [7.677, 7.902, 18.2], [4.151, 7.622, 23.329], [7.685, 4.806, 18.315], [9.396, 8.765, 23.754], [9.628, 2.406, 19.126], [0.763, 6.339, 19.641], [0.719, 10.28, 17.899], [9.442, 8.975, 18.546], [0.651, 2.374, 23.323], [2.4, 6.322, 23.696], [4.155, 3.846, 21.931], [2.4, 1.075, 23.696], [0.648, 1.127, 21.74], [4.345, 5.69, 17.805], [6.109, 9.298, 18.622], [7.647, 7.621, 23.33], [5.445, 2.809, 19.499], [4.143, 1.441, 19.74], [2.4, 10.209, 22.224], [4.559, 1.358, 16.241], [4.154, 6.73, 19.6], [2.582, 7.668, 16.584], [9.632, 10.269, 20.048], [2.207, 2.462, 19.205], [9.219, 3.709, 16.655], [4.158, 1.127, 21.742], [2.4, 8.764, 23.752], [2.741, 9.386, 18.14], [9.45, 7.61, 20.001], [7.648, 1.127, 21.743], [0.653, 3.847, 21.929], [5.898, 8.768, 23.758], [2.404, 4.961, 22.218], [9.401, 6.324, 23.698], [5.903, 3.521, 23.744], [2.817, 10.634, 16.054], [9.366, 7.876, 13.852], [9.358, 4.016, 18.548], [7.871, 2.806, 15.959], [6.758, 5.091, 14.253], [8.112, 9.235, 15.057], [0.895, 7.551, 16.336], [2.035, 3.461, 17.684], [3.292, 2.922, 11.935], [3.141, 3.081, 13.667], [9.855, 5.098, 13.047], [4.36, 2.174, 14.468], [0.354, 4.203, 14.864], [4.297, 0.314, 18.07], [10.714, 6.427, 15.219], [5.562, 5.063, 15.545], [5.792, 5.326, 19.958], [0.548, 7.24, 12.456], [0.586, 4.596, 18.37], [1.018, 2.333, 16.698], [2.267, 7.809, 19.386], [4.215, 7.428, 14.459], [0.448, 10.534, 13.74], [3.834, 3.004, 17.299]]}, "run_times": ["melt and quench of 2 cells with the learned potential PET-MAD, 64 runs (168 atoms): 2,076 to 5,942 s each on 4 vCPUs (AMD EPYC, Intel Xeon).", "r²SCAN relaxation, 127 runs (168 atoms): 163 to 1,431 s each on 16 vCPUs (AMD EPYC, Intel Xeon).", "HSE06 single point, 4 runs (168 atoms): 518 to 877 s each on 16 vCPUs (AMD EPYC, Intel Xeon)."]}